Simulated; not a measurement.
{"formula": "FrAgF4", "space_group": "Immm", "property": "band gap", "method": {"name": "HSE06, without phonons or spin–orbit coupling, but for the values that name the coupling", "program": "dft", "known_error": "In our one test on a compound with trivalent Cu, Ag or Au, the mixed-valent AgO, HSE06's gap was a few tenths of an eV narrower than the measured one, though it often overstates other metals' gaps between d levels."}, "notes": ["If this gap lies between the filled and the empty d levels of Ag, excitations within that shell can absorb light far below it.", "The change that spin–orbit coupling makes to the gap is from HSE06 made self-consistent with it.", "Coordinates of k are in the reciprocal axes of the conventional cell.", "The remaining notes are on the crystal's structure and ground state.", "Nearly all the compounds of Fr from which the hull is built are copies of like elements' compounds, so a missing competing phase is likelier than usual."], "caution": "The crystal's structure or ground state is in some doubt; see the notes after the results.", "structure": {"cell": {"a": 5.345, "b": 6.514, "c": 13.103}, "sites": [["Fr", "4i", 0, 0, 0.2162], ["Ag", "2b", 0, 0.5, 0.5], ["Ag", "2d", 0.5, 0, 0.5], ["F", "4g", 0, 0.2056, 0], ["F", "4j", 0.5, 0, 0.353], ["F", "8l", 0, 0.2948, 0.3944]], "relaxed_in": "r²SCAN", "starting_structure": "a guess, made by putting other elements into another crystal's structure, with its cell estimated from like compounds, by learned potentials and a fit to DFT's volumes"}, "values": {"band_gap_eV": 3.73, "gap_type": "indirect", "valence_top_at": "zone-boundary point k = (0.5, 0.5, 0)", "conduction_bottom_at": "zone-boundary point k = (0, 0, 1)", "least_direct_gap_eV": 3.9, "least_direct_gap_at": "zone-boundary point k = (0, 0, 1)", "band_gap_with_spin_orbit_eV": 3.66, "gap_type_with_spin_orbit": "direct, or nearly so", "least_direct_gap_with_spin_orbit_eV": 3.66}, "ground_state": {"method": "r²SCAN", "program": "dft", "energy_above_hull_meV_per_atom": 8, "band_gap_eV": 2.13, "band_gap_with_spin_orbit_eV": 2.09, "magnetic_order": "none"}, "notes_on_the_results": {"notes": ["In hindsight, the test on AgO probably shows no error of HSE06's.", "The remaining notes are on the crystal's structure and ground state.", "The crystal lies 8 meV per atom above another structure of this formula, one built by analogy with a form of LiAgF₄, in space group C2/c."]}, "run_times": {"this_property": ["HSE06 single point with band energies (12 atoms, 48 k-points, bands at 2 k-points): 32 s on 16 vCPUs (Intel Xeon).", "HSE06 single point (12 atoms, 16 k-points): 11 s on 16 vCPUs (Intel Xeon).", "HSE06+SOC single point (12 atoms, 16 k-points): 79 s on 32 vCPUs (Intel Xeon).", "Together these used 54 vCPU-minutes."]}}